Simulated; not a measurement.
{"formula": "TiIrPtZn", "space_group": "I-4m2", "property": "electric field gradients and quadrupole couplings", "method": {"name": "r²SCAN", "program": "dft", "known_error": "These runs use's own PAW data, which differ from the ground state's."}, "notes": ["The gradients are for atoms at rest. Vzz is the tensor's principal value of largest size. A coupling is the size of eQVzz/h, for the isotope's tabulated quadrupole moment Q (Stone, IAEA, INDC(NDS)-0833, 2021).", "Spin–orbit coupling is left out, which can move the gradients at and beside Ir and Pt. In our tests it moved some heavy elements' by next to nothing, and Bi's in Bi₂Se₃ by over half.", "We haven't compared a gradient at Pt with measurement, so the known error doesn't cover it."], "caution": "Some of these results are doubtful; see the notes after them.", "values": {"sites": {"Ti": {"Vzz_1e21_V_per_m2": -1.06, "asymmetry": 0.0, "isotope": "49Ti", "quadrupole_coupling_size_MHz": 6.33, "highest_NQR_line_MHz": 1.36}, "Ir": {"Vzz_1e21_V_per_m2": 10.7, "asymmetry": 0.0, "Vzz_axis": "along c", "isotope": "191Ir", "quadrupole_coupling_size_MHz": 211, "highest_NQR_line_MHz": 105}, "Pt": {"Vzz_1e21_V_per_m2": 14.2, "asymmetry": 0.0}, "Zn": {"Vzz_1e21_V_per_m2": -0.68, "asymmetry": 0.0, "isotope": "67Zn", "quadrupole_coupling_size_MHz": 2.02, "highest_NQR_line_MHz": 0.606}}}, "structure": {"cell": {"a": 4.038, "c": 7.059}, "sites": [["Ti", "2a", 0, 0, 0], ["Ir", "2c", 0, 0.5, 0.25], ["Pt", "2d", 0, 0.5, 0.75], ["Zn", "2b", 0, 0, 0.5]], "relaxed_in": "r²SCAN", "starting_structure": "a calculated one from the Alexandria database"}, "ground_state": {"method": "r²SCAN", "program": "dft", "energy_above_hull_meV_per_atom": 4, "magnetic_order": "none"}, "notes_on_the_results": {"notes": ["By Löwdin's projections in the DFT code, Ir's d orbitals hold 8.21 electrons, and dxy + dx²−y² − (dxz + dyz)/2 − dz² is −0.08, with z along the axis of Vzz. These counts move charge from anions to cations, so they compare only between sites with like neighbours, and to about 0.03 electron. A positive imbalance makes Vzz more positive, but uneven p orbitals, which aren't counted, often outweigh it.", "The gradient at Pt is what is left of large parts that cancel.", "The gradient at Ir is less sure than the known error says.", "At Ti, Pt and Zn, a coarser mesh of k-points may change the gradient by up to a quarter, or by 0.04 × 10²¹ V/m² where it is small."]}, "run_times": {"this_property": ["r²SCAN single point with electric field gradients (4 atoms, 18,000 k-points): 2.9 min on 4 vCPUs (Intel Xeon).", "r²SCAN single point with electric field gradients on a coarser k-mesh as a check (4 atoms, 6,400 k-points): 69 s on 4 vCPUs (Intel Xeon).", "r²SCAN single point (4 atoms, 3,888 k-points): 34 s on 4 vCPUs (AMD EPYC).", "Together these used 18 vCPU-minutes."]}}